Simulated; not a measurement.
{"formula": "Sr2MgReO6", "space_group": "I4/m", "property": "magnetic ground state among collinear orders", "method": {"name": "r²SCAN", "program": "dft", "known_error": "On oxides and halides that come out as metals without a U in our tests, it told rightly whether a magnet has a net moment or is an antiferromagnet in 25 of 44, and gave moments to 32 of 38 that have no magnetic order. Its competing phases and elements may have used any of our builds. Put on one zero, their energies agreed within 0.13 meV per atom in nine of ten, but about one magnetic run in fifty ended in another state."}, "notes": ["The moments are spins alone, and a site's is that within a sphere whose radius is about 0.4 of its atom's shortest bond. That holds only a third to three quarters of a 4d or 5d ion's spin.", "The values with spin–orbit coupling rest on a further run, with no atom moved and the spins started along c. All the others leave it out.", "The polarisation is averaged over about 0.1 eV.", "Without a U, r²SCAN can turn an insulating oxide or halide with moments into a metal.", "The magnetic orders were compared without spin–orbit coupling, which is strong on Re, and can change which is lowest.", "r²SCAN can give a metal moments that are too large, or that the real one lacks, and can choose the wrong order."], "caution": "Some of these results are doubtful; see the notes after them.", "structure": {"cell": {"a": 5.555, "c": 7.934}, "sites": [["Sr", "4d", 0, 0.5, 0.25], ["Mg", "2a", 0, 0, 0], ["Re", "2b", 0, 0, 0.5], ["O", "4e", 0, 0, 0.2583], ["O", "8h", 0.2299, 0.2874, 0]], "relaxed_in": "r²SCAN", "starting_structure": "a calculated one from the Materials Project"}, "values": {"magnetic_order": "ferromagnetic", "kind_of_order_is_decided_in_this_method": true, "net_moment_μB_per_formula_unit": 1.0, "magnetisation_T": 0.095, "site_moments_μB": {"Re": 0.47}, "spin_polarisation_at_fermi_level_percent": 100, "whole_band_gap_of_the_insulating_spin_eV": 2.8, "with_spin_orbit": {"sizes_of_spin_moments_μB": {"Re": 0.44}, "net_spin_moment_μB_per_formula_unit": 0.96}, "without_it_on_the_same_k_points": {"sizes_of_spin_moments_μB": {"Re": 0.47}, "net_spin_moment_μB_per_formula_unit": 1.0}, "list_of_orders": [{"order": "parallel spins", "energy_meV_per_magnetic_atom": 0}, {"order": "spins opposed in 1/4 of the Re–Re pairs at 5.55 Å and 1/4 at 5.59 Å", "energy_meV_per_magnetic_atom": 15.3}, {"order": "spins opposed in half of the Re–Re pairs at 5.55 Å and half at 5.59 Å", "energy_meV_per_magnetic_atom": 28}, {"order": "spins opposed in all of the Re–Re pairs at 5.55 Å and half at 5.59 Å", "energy_meV_per_magnetic_atom": 50}]}, "measured": ["The measured magnetic order is antiferromagnetic, layered, with k = (0, 0, 1), at about 6 K, by resonant x-ray diffraction, on a single crystal (Gao et al., arXiv:2006.08865, 2020).", "A real order can be non-collinear, or repeat over a longer distance than any of the few arrangements that are calculated."], "ground_state": {"method": "r²SCAN", "program": "dft", "energy_above_hull_meV_per_atom": 0}, "notes_on_the_results": {"notes": ["By their coarse meshes of k-points, the list's energies can be several meV off.", "This is the lowest state found from eight collinear starts. The list's distances and energies, per Re, are from rougher runs with fewer k-points, on the structure relaxed from parallel spins. With the two compared states relaxed and with the full k-points, the best other state of short period (spins opposed in half of the pairs at 5.55 Å and half at 5.59 Å) lies 14.1 meV per Re higher. An order that turns over less often, as with two layers up and two down, or unevenly, as with one spin in four, lies closer to parallel spins, at +7.4 meV per Re with the full k-points, but isn't counted as the best other state. The list leaves out further states, from +78 up.", "The best other state, which lay at +28 meV per Re in the rougher runs, has relaxed into a structure that differs from the ground state's by a strain of up to 1.2% and shifts of up to 0.20 Å. A start with parallel spins that is relaxed from there reaches no clearly lower form.", "The Re ions lie on a symmetry axis and, by a rough count from the net moment, may have their d level partly filled. Uniform strains that split it led to no clearly lower state, but no run started from a Jahn–Teller distortion that alternates from ion to ion. So r²SCAN could have missed a gap that needs such a distortion, or an order of the orbitals or charges.", "It is a half-metal, with its gap in the minority spin."]}}